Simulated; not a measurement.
{"formula": "RbTlSiTe2S", "space_group": "C2/m", "property": "Bader charges", "method": {"name": "r²SCAN+rVV10, with Bader's analysis of the density", "program": "our DFT code", "known_error": "In our tests on over 100 crystals, our DFT code's and VASP's mean charges of an element differed by 0.01 e in the median, and by about 0.3 e at most, in perchlorates, where our DFT code's match a calculation with all the electrons."}, "notes": ["Sites are numbered by element in the order of the structure's list, and are given only where an element's atoms differ by 0.05 e or more.", "A Bader charge is not an oxidation state: in a salt it's usually smaller, and in an alloy it also counts how the atoms share the space.", "Our own script averages the atoms' charges, and gives any maximum of the density on a bond between two like atoms of a non-metal or metalloid to those atoms.", "The values leave out spin–orbit coupling.", "The remaining notes are on the crystal's structure and ground state.", "The gap in r²SCAN+rVV10 is typically 20 to 30% too narrow, by our tests.", "With spin–orbit coupling a gap in r²SCAN+rVV10 is usually too narrow, so it needn't be nearer the real one than the gap without."], "structure": {"cell": {"a": 13.946, "b": 7.069, "c": 10.349, "beta": 127.09}, "sites": [["Rb", "4i", 0.2428, 0, 0.8511], ["Tl", "4i", 0.3901, 0, 0.617], ["Si", "4i", 0.1041, 0, 0.1724], ["Te", "4i", 0.0909, 0, 0.399], ["Te", "4i", 0.3127, 0, 0.2584], ["S", "4g", 0, 0.2293, 0]], "relaxed_in": "r²SCAN+rVV10", "starting_structure": "a calculated one from the Open Quantum Materials Database"}, "values": {"mean_charges_e": {"Rb": 0.81, "Tl": 0.45, "Si": 1.7, "Te": -0.77, "S": -1.41}, "charges_of_unlike_sites_e": {"Te1": -0.74, "Te2": -0.8}, "mean_basin_volumes_Å3": {"Rb": 29.5, "Tl": 33.5, "Si": 11.3, "Te": 47.7, "S": 33.6}}, "ground_state": {"method": "r²SCAN+rVV10", "program": "our DFT code", "energy_above_hull_meV_per_atom": 8, "magnetic_order": "none"}, "run_times": {"this_property": ["Our DFT code, r²SCAN+rVV10 single point with Bader charges (12 atoms, 108 k-points): 18 s on 16 vCPUs (Intel Xeon)."]}}